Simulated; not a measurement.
{"step": "Ti(NH)I2* → Ti(HI)NI*", "face": "TiN(100)", "about": "Part of a network of reactions for the thermal atomic layer deposition of TiN on itself. The slab was cut from the crystal at rev-vdW-DF2's lattice (a = 4.230 Å), and is 6.4 Å thick, with its lowest 50% of atoms held and N and Ti outermost. In rev-vdW-DF2 it had the lowest surface energy of 6 endings with the film's own formula, of 6 low-index faces that aren't polar, each in its smallest cell. In rev-vdW-DF2's tests of this slab with Cl, CO and an adatom, a finer k-mesh than the energies' moved an energy of adsorption by up to 0.03 eV (1.4%), a wider cell (where the site was the same) by 0.010 eV (0.5%), and more held layers by 0.12 eV (6.2%), where the percentages are of those energies' mean size. Its low work function can bring the program's warning of density in the vacuum, but 7.5 Å more vacuum moved the energies of NH₃, NH₂ and Br by under 0.001 eV (0.1% of their binding). Vibrations are taken on a rigid slab, so by the reduced mass the stretch of a bond to one of its N, other than H's, can be a quarter or more too low.", "method": "Plane-wave PAW DFT in our DFT code. rev-vdW-DF2 made the structures and vibrations, from starts that learned potentials proposed, and r²SCAN+rVV10, optB88-vdW and RPBE are single points on those structures. optB88-vdW is close kin to rev-vdW-DF2, so their agreement shows little, and RPBE has no dispersion, so it binds large fragments too weakly. A star marks what is adsorbed. Each fragment is alone in its cell on a clean face, where a film that grows is crowded and rough. Energies are electronic, with no zero-point energy unless they say so. The slab is Ti48N48, with its lowest 48 atoms held, in a cell of 1.07 nm² by 25 Å, with a dipole correction. Its k-mesh is 2×2 shifted for structures and 3×3 for energies, which are extrapolated from a Gaussian smearing of 0.2 eV. Each energy had a search for lower electronic states. rev-vdW-DF2's also tested for a magnet, and the other methods have spin only where it found one. Wavenumbers are with the slab held still, so by the reduced mass the stretch of a bond to one of its atoms is too low, by up to about half where that atom is much the lighter. Reactants and products are each at their lowest found, and apart, from runs that aren't among those timed here. Atoms count as bonded within 1.22 times the sum of their covalent radii plus 0.1 Å, and hollows of different stacking aren't told apart.", "search": "The learned potential PET-MAD began 18 scans and 40 guesses with the bonds half made, and refined the lowest, which it also tried at 24 other places. Another learned potential climbed from 32 copies of the lowest tops. DFT tried 3 of the lowest paths, and a lower one may exist. Moves between sites and conformers are taken to be faster than the step. One calculator jumped between all these structures, which is the likely cause of any warning on its trajectory's energy.", "known_errors": ["Against 15 barriers of small molecules on Ru, Rh, Ir and NiAl, derived from measurements (three are those of functionals that match molecular beams, one of them RPBE), the mean absolute error was 0.41 eV (46% of the mean size) in rev-vdW-DF2, 0.50 (55%) in r²SCAN+rVV10, 0.35 (39%) in optB88-vdW and 0.16 (18%) in RPBE. On average rev-vdW-DF2 put the 7 from the gas 0.56 eV (77%) too low, the 5 splittings on the surface 0.29 eV (31%) too low and the 3 recombinations 0.28 eV (22%) too high. In rev-vdW-DF2, 29 differences between them of over 0.2 eV (0.87 on average) were 58% off, and 86% had the right sign. So rev-vdW-DF2 missed our pass mark (0.2 eV and 25%, with differences under 50% off and 85% right in sign). RPBE met it. Trends between faces are barely tested. No measured case had a halogen, a precursor or a large ligand, or was on Mo or a silicide.", "In all 26 whole reactions that were checked against tabulated enthalpies (of metal halides, carbonyls and RuO₄), all four methods put the way from the gaseous precursor to the film too far uphill, by a mean 1.6 to 1.9 eV a molecule (47% to 57% of the mean size). Their spread doesn't show this error, and how it's shared among the steps is unknown.", "A random 162 steps were searched again on PET-MAD alone, about three times as hard and from another seed. In rev-vdW-DF2 its top was over 0.1 eV lower (about 14% of a typical barrier) in 24, and that much higher in 11. Only 10 of the lower ones were converged saddles that lead to the products, and those were at most 0.5 eV lower.", "As a test of the program alone, VASP made r²SCAN+rVV10 single points on the same structures for 1099 steps of smaller fragments without spin. Its barriers differed from our DFT code's by a mean 0.004 eV (0.6% of their mean size), and by at most 0.03."], "outcome": "The top is a saddle that was converged on DFT's forces, with a negative curvature along its mode. DFT relaxations from its two sides gave the structures before and after it. Those could stop at 0.05 eV/Å, so either may be a shelf and no true minimum.", "top_above_the_reactants_eV": {"rev-vdW-DF2": 2.83, "r²SCAN+rVV10": 3.06, "optB88-vdW": 2.84, "RPBE": 2.87, "range": "0.23 eV, 8% of their mean size (0.23 eV without RPBE)"}, "reaction_energy_eV": {"rev-vdW-DF2": 2.57, "r²SCAN+rVV10": 2.75, "optB88-vdW": 2.56, "RPBE": 2.44, "range": "0.31 eV, 12% of their mean size (0.19 eV without RPBE)", "signs": "agree"}, "rates": {"about": "By transition-state theory, at kT/h over the highest in free energy of the top and the two sides, with no tunnelling, diffusion or count of equivalent paths. Where two fragments meet, a constant is per site, and is to be multiplied by both coverages. The adsorbate's atoms vibrate harmonically on a rigid slab, with imaginary modes and those under 50 cm⁻¹ raised to that, which understates the entropy of what is loosely bound.", "°C": [200, 300, 400], "forward": {"rev-vdW-DF2_zero_point_change_to_the_top_eV": -0.15, "rev-vdW-DF2_prefactor_over_the_top_at_300_°C_per_s": "1.7e+13", "log10_rate_constant_per_s": {"rev-vdW-DF2": [-15.4, -10.4, -6.8], "r²SCAN+rVV10": [-17.9, -12.4, -8.6], "optB88-vdW": [-15.5, -10.5, -6.9], "RPBE": [-15.8, -10.7, -7.1], "range": [2.5, 2.0, 1.8], "range_without_RPBE": [2.5, 2.0, 1.8]}}, "backward": {"rev-vdW-DF2_zero_point_change_to_the_top_eV": -0.02, "rev-vdW-DF2_prefactor_over_the_top_at_300_°C_per_s": "1.2e+13", "log10_rate_constant_per_s": {"rev-vdW-DF2": [10.5, 10.9, 11.3], "r²SCAN+rVV10": [9.8, 10.4, 10.9], "optB88-vdW": [10.2, 10.7, 11.1], "RPBE": [8.7, 9.5, 10.1], "range": [1.8, 1.4, 1.2], "range_without_RPBE": [0.7, 0.5, 0.4]}}}, "in_rev-vdW-DF2": {"apart": {"Ti(NH)I2*": "Ti to 1 N and 4 Ti; I to 1 Ti (×2); N to 1 Ti", "Ti(HI)NI*": "Ti to 1 N and 4 Ti; I to 1 Ti; N to 1 Ti"}, "along_the_path": {"before": {"eV_against_the_top_on_the_structures_mesh": -2.81, "parting_N4–H5_Å": 1.02, "forming_I3–H5_Å": 4.08, "bonded": "Ti to 1 N and 4 Ti; I to 1 Ti (×2); N to 1 Ti"}, "top": {"eV_against_the_top_on_the_structures_mesh": 0.0, "parting_N4–H5_Å": 2.53, "forming_I3–H5_Å": 1.68, "bonded": "Ti to 1 N and 4 Ti; I to 1 Ti (×2); N to 1 Ti"}, "after": {"eV_against_the_top_on_the_structures_mesh": -0.25, "parting_N4–H5_Å": 4.5, "forming_I3–H5_Å": 1.76, "bonded": "Ti to 1 N and 4 Ti; I to 1 Ti; N to 1 Ti"}}, "at_the_top": {"bonds_to_the_slab_Å": {"Ti1–N(s)": [1.98], "Ti1–Ti(s)": [2.76, 3.03, 3.15, 3.28], "I2–Ti(s)": [3.08], "I3–Ti(s)": [3.19], "N4–Ti(s)": [1.93]}, "own_bonds_Å": {"Ti1–I2": 2.71, "Ti1–I3": 2.88, "Ti1–N4": 1.72, "I3–H5": 1.68}, "bader_charge_e": -0.33, "bader_charges_e": {"Ti1": 1.51, "I2": -0.61, "I3": -0.05, "N4": -1.17, "H5": 0.0}, "work_function_eV": {"clean": 3.17, "with_it": 3.53}, "d_band_centre_of_the_bonded_atoms_when_clean_eV": 0.79, "largest_move_of_a_slab_atom_Å": 0.3, "wavenumbers_cm-1": "487i 18 32 39 49 64 94 169 177 225 266 310 515 834 1638", "structure_Å": "Ti1 0.00 0.00 2.06; I2 -2.55 0.13 2.97; I3 2.57 0.83 3.06; N4 0.43 -1.66 2.05; H5 2.35 -0.79 3.45; Ti(s) 0.46 -1.92 0.13; Ti(s) -0.41 2.39 -0.14; Ti(s) 2.18 0.68 -0.10; Ti(s) -2.15 -0.18 -0.07; N(s) 0.01 0.25 0.10"}}, "run_times": ["a search for a fragment's poses with the learned potential PET-MAD (101 atoms): 468 s on 16 vCPUs (AMD EPYC).", "a search for a step's saddles with the learned potential PET-MAD (101 atoms): 1,815 s on 16 vCPUs (AMD EPYC).", "rev-vdW-DF2 search for a saddle and its ends in our DFT code, with the learned potential PET-MAD choosing the steps, 2 runs (101 atoms): 471 to 897 s each on 16 vCPUs (AMD EPYC).", "rev-vdW-DF2 relaxation of a slab in our DFT code (96 atoms): 72 s on 16 vCPUs (Intel Xeon).", "rev-vdW-DF2 single point on a slab in our DFT code, with a search for lower electronic states, 3 runs (96 to 101 atoms): 53 to 424 s each on 16 vCPUs (AMD EPYC, Intel Xeon).", "r²SCAN+rVV10 single point on a slab in our DFT code, with a search for lower electronic states, 2 runs (96 to 101 atoms): 141 to 158 s each on 16 vCPUs (AMD EPYC).", "optB88-vdW single point on a slab in our DFT code, with a search for lower electronic states, 2 runs (96 to 101 atoms): 53 to 197 s each on 16 vCPUs (AMD EPYC, Intel Xeon).", "RPBE single point on a slab in our DFT code, with a search for lower electronic states, 2 runs (96 to 101 atoms): 47 to 125 s each on 16 vCPUs (AMD EPYC, Intel Xeon).", "searches for saddles and their ends with a learned potential, and not DFT (101 atoms): 26 s on one shared H100.", "rev-vdW-DF2 force constants of an adsorbate by finite differences in our DFT code (101 atoms): 398 s on 16 vCPUs (AMD EPYC)."]}